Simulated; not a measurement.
{"property": "how strain changes a point defect's energies", "host": "C54 TiSi2", "formula": "TiSi2", "defect": "Au on a site of Ti", "symbol": "Au_Ti", "method": "Plane-wave PAW DFT, in a supercell of 96 sites with 4×4×4 k-points, Methfessel–Paxton smearing of 0.2 eV and the defect's own symmetry, at 0 K and without vibrations, dispersion or spin–orbit coupling. It started on that site and was rattled and relaxed, and no other site was searched. PBEsol relaxed the atoms to 0.005 eV/Å without strain, and to 0.01 at each strain of the series. r²SCAN and RPBE each moved the atoms again, without strain. Each method has its own lattice and elastic constants, and its cutoff's middle is 390 eV in PBEsol, 450 eV in r²SCAN and 390 eV in RPBE. Each relaxed cell was searched for lower electronic states of that symmetry. A strained one starts from the unstrained structure and magnetic order, so another form may come lower under strain. Dipoles come from the stress less the perfect supercell's, averaged over the defect's own symmetry.", "known_error": "On about 4×4×4 k-points the main method (PBEsol, or RPBE in Fe, Co and Ni) missed 63 measured volumes of solutes and vacancies in elemental metals by just over 25% of their mean size on average, with every clear sign right, which narrowly fails a mark that was set beforehand. It was worst in iron and for both vacancies that were checked, whose contractions came out about twice the measured ones. No compound was checked. The series' departures from straight lines depend on the k-mesh, and are unsure.", "definitions": "Strain and stress are positive in tension. The conventional cell's a lies along x and its b in the plane of x and y, and tensors are listed as xx, yy, zz, yz, xz and xy. The elastic dipole is minus the formation energy's slope in the strain, with the atoms' chemical potentials fixed. The relaxation volume is that energy's slope in the pressure, where 1 Å³ is 6.24 meV/GPa. It's the crystal's change of volume at a fixed number of sites. An atom's listed neighbours are only its nearest, and may leave out bonds that are over about a tenth longer. Under biaxial strain the crystal is a film on the named plane with a free face, and under uniaxial stress a bar along the named direction with free sides, both by linear elasticity.", "notes": ["In this host the slopes under biaxial strain or uniaxial stress may depend on the k-mesh. In three of eight repeats on a finer k-mesh in non-cubic metals, a single defect's slope under biaxial strain or uniaxial stress moved by 12 to 17%, while its volume held."], "host_crystal": {"space_group": "Fddd", "a_b_c_Å": {"PBEsol": [4.761, 8.179, 8.499], "r²SCAN": [4.779, 8.228, 8.52], "RPBE": [4.836, 8.321, 8.611]}, "volume_per_atom_Å3": {"PBEsol": 13.79, "r²SCAN": 13.96, "RPBE": 14.44}, "bulk_modulus_GPa": {"PBEsol": 151, "r²SCAN": 147, "RPBE": 133}, "elastic_constants_in_PBEsol_GPa": {"C11": 336, "C12": 31, "C13": 87, "C22": 338, "C23": 27, "C33": 428, "C44": 76, "C55": 111, "C66": 124}}, "structure_in_PBEsol": {"point_group_within_0.04_Å": "222", "in_words": "One Au has 4 Si at 2.62 Å and 4 Si at 2.88 Å, and lies on a site of Ti, which in the perfect crystal has 10 neighbours at a mean 2.66 Å.", "nearest_atoms_Å": ["Au 0.00 0.00 0.00", "Si -1.24 0.80 -2.17", "Si 1.24 0.80 2.17", "Si -1.24 -0.80 2.17", "Si 1.24 -0.80 -2.17", "Si -2.50 -1.43 -0.04", "Si -2.50 1.43 0.04", "Si 2.50 -1.43 0.04", "Si 2.50 1.43 -0.04"]}, "Bader_charges_and_volumes_in_PBEsol": "Au -0.94 e and 20.4 Å³; the perfect host's Si -0.54 e and 15.6 Å³; the perfect host's Ti +1.08 e and 10.2 Å³", "elastic_dipole_eV": {"PBEsol": [0.4, 4.8, 3.2, 0.0, 0.0, 0.0], "r²SCAN": [0.4, 6.8, 2.6, 0.0, 0.0, 0.0], "RPBE": [1.0, 6.2, 3.1, 0.0, 0.0, 0.0]}, "relaxation_volume_Å3": {"PBEsol": 3.1, "r²SCAN": 3.9, "RPBE": 4.3}, "slopes_of_the_formation_energy": {"meV_per_%_of_biaxial_strain": {"(0 0 1)": {"PBEsol": -44, "r²SCAN": -66, "RPBE": -63}}, "meV_per_%_of_strain_under_uniaxial_stress": {"[1 0 0]": {"PBEsol": 6, "r²SCAN": 5, "RPBE": 1}}}, "agreement_of_the_methods": "Each of the defect's volumes and slopes has 3 methods. Of the 2 that aren't close to zero, they agree on every sign, and their range is a median 31% of the largest size.", "series_in_PBEsol": {"hydrostatic_pressure": {"volume_change_%": [-1.5, 0.0, 1.5], "pressure_GPa": [2.35, 0.0, -2.19], "defect": {"change_in_formation_energy_meV": [43, 0, -44], "mean_distance_from_Au_to_its_8_nearest_Si_Å": [2.734, 2.749, 2.764]}}, "biaxial_strain_on_(0 0 1)": {"strain_%": [-2.0, -1.0, 0.0, 1.0, 2.0], "stress_GPa": [-7.89, -3.73, 0.0, 3.33, 6.28], "volume_change_per_unit_strain": 1.73, "defect": {"change_in_formation_energy_meV": [27, 28, 0, -58, -141], "mean_distance_from_Au_to_its_8_nearest_Si_Å": [2.709, 2.729, 2.749, 2.77, 2.791]}}, "uniaxial_stress_along_[1 0 0]": {"strain_%": [-1.0, 0.0, 1.0], "stress_GPa": [-3.27, 0.0, 3.06], "volume_change_per_unit_strain": 0.73, "defect": {"change_in_formation_energy_meV": [-11, 0, 0], "mean_distance_from_Au_to_its_8_nearest_Si_Å": [2.733, 2.749, 2.765]}}}, "run_times": ["PBEsol relaxation, in the DFT code (96 atoms): 18 s on 32 vCPUs (Intel Xeon).", "PBEsol relaxation and search for lower states of the perfect supercell, in the DFT code (96 atoms): 91 s on 32 vCPUs (AMD EPYC).", "PBEsol relaxation and search for lower states, in the DFT code (96 atoms): 193 s on 32 vCPUs (Intel Xeon).", "PBEsol relaxations and searches for lower states under strain of the perfect supercell, in the DFT code, 3 runs (96 atoms): 197 to 378 s each on 32 vCPUs (AMD EPYC).", "PBEsol relaxations and searches for lower states under strain, in the DFT code, 3 runs (96 atoms): 297 to 784 s each on 32 vCPUs (AMD EPYC, Intel Xeon).", "r²SCAN relaxation and search for lower states of the perfect supercell, in the DFT code (96 atoms): 160 s on 32 vCPUs (AMD EPYC).", "r²SCAN relaxation and search for lower states, in the DFT code (96 atoms): 470 s on 32 vCPUs (Intel Xeon).", "RPBE relaxation and search for lower states of the perfect supercell, in the DFT code (96 atoms): 89 s on 32 vCPUs (AMD EPYC).", "RPBE relaxation and search for lower states, in the DFT code (96 atoms): 205 s on 32 vCPUs (AMD EPYC)."]}